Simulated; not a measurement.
{"material": "amorphous Hf₉₁Al₉ oxide", "family": "amorphous high-κ oxides", "design": {"base": "Hf", "second": "Al", "second_percent": 9, "third": null, "third_percent": 0, "fourth": null, "fourth_percent": 0, "nitrogen": 0}, "nominal_atomic_percent": {"Al": 3.05, "Hf": 30.8, "O": 66.16}, "method": "One cell of this glass, which learned potentials quenched from the melt and DFT then relaxed. One cell's values scatter about the glass's. Springs kept the hot anions from pairing. So fast a quench leaves more disorder than a real glass has, and the composition may really crystallise or unmix. VASP then calculated the cells in r²SCAN+rVV10 at one k-point, without spin. A cell counts as relaxed if no force is over 0.15 eV/Å. A learned potential proposes how the ions follow a strain or a field, and directions in which it slides are pinned. That can leave one cell's modulus a fifth too high. The moduli are Voigt's averages, an upper bound. Neighbours are counted within 1.32 times the cation's usual distance to its three nearest anions, and their means are over the cations. The mean bond length averages each kind of bond's median. The formation energy is from the elements' crystals and molecules, whose runs had their own cutoff and k-meshes, with no correction. The electrons' responses are plain r²SCAN's. The spectrum is of independent electrons on a finer mesh, with the empty bands raised by HSE06's shift. Tauc's line is fitted where α is 30,000 to 200,000 per cm, and no gap is given where it ends well below the cells' lowest transitions. The index is at 633 nm, from ε∞ in a finite field, with that spectrum's dispersion.", "check_against_measurements": {"summary": "Against measurements on dense films and bulk glasses of oxides and oxynitrides, this method's mean error, and its root-mean-square error in a change, were: density 1% low and 5% (45 cases); Young's modulus 18% low and 21% (29 cases); index 1% high and 3% (34 cases); dielectric constant κ 3% low and 37% (76 cases); Tauc gap 13% low and 23% (31 cases, and 1 with no value). Over amorphous materials of all sorts, they were 1% high and 2% for 50 bond lengths, and 1% high and 13% for 53 coordination numbers. No formation energy or thermal conductivity was compared.", "properties": {"density": {"bar": "met", "least_change_taken_as_resolved": "12%"}, "Young's modulus": {"bar": "missed, with an error in a change of 21% (23% among films), against a bar of 11% and 64% for predicting no change", "least_change_taken_as_resolved": "26%"}, "refractive index": {"bar": "missed, with an error in a change of 4.1% among films, against a bar of 3.5% and 19% for predicting no change", "least_change_taken_as_resolved": "7%"}, "dielectric constant κ": {"bar": "missed, with an error in a change of 37% (45% among films), against a bar of 15% and 90% for predicting no change", "least_change_taken_as_resolved": "57%"}, "Tauc gap": {"bar": "missed, with an error in a change of 23%, against a bar of 9% and 39% for predicting no change", "least_change_taken_as_resolved": "26%"}, "mean bond length": {"bar": "missed, with an error in a change of 2.7% among films, against a bar of 2% and 22% for predicting no change", "least_change_taken_as_resolved": "4%"}, "mean coordination number": {"bar": "missed, with an error in a change of 13% (15% among films), against a bar of 10% and 69% for predicting no change", "least_change_taken_as_resolved": "17%"}}}, "atoms_in_the_cell": {"Al": 4, "Hf": 30, "O": 66}, "density_g_per_cm3": 8.521, "youngs_modulus_gpa": 137.906, "mean_coordination": 6.0, "mean_bond_length_angstrom": 2.078, "formation_energy_ev_per_atom": -3.643, "static_dielectric_constant": 15.881, "refractive_index": 2.014, "tauc_gap_ev": 5.534, "bulk_modulus_gpa": 118.401, "shear_modulus_gpa": 52.802, "electronic_dielectric_constant": 3.944, "hse06_gap_between_levels_at_gamma_ev": 5.285, "failures": [], "structure_from_the_learned_potential": {"cubic_cell_side_angstrom": 10.841, "positions_angstrom": {"Al": [[8.227, 7.341, 4.754], [2.676, 0.806, 0.929], [5.26, 10.43, 1.434], [1.82, 8.902, 5.896]], "Hf": [[1.787, 3.61, 2.294], [6.161, 7.029, 0.187], [4.817, 3.876, 4.685], [7.824, 8.036, 7.923], [7.671, 3.588, 6.229], [4.633, 4.097, 1.274], [10.427, 2.666, 7.649], [4.561, 9.661, 9.419], [2.383, 7.483, 8.489], [8.594, 10.122, 4.754], [3.094, 9.046, 3.165], [8.854, 4.887, 9.583], [9.763, 2.123, 3.724], [8.076, 9.858, 0.752], [5.163, 8.648, 5.701], [10.815, 6.876, 3.621], [8.084, 0.273, 8.416], [1.606, 0.155, 8.542], [5.864, 3.117, 9.3], [5.167, 5.898, 8.159], [9.941, 7.725, 10.57], [7.283, 2.228, 1.171], [2.744, 3.858, 7.24], [4.817, 1.264, 6.828], [7.602, 4.727, 3.073], [10.755, 9.959, 2.372], [1.463, 1.088, 5.337], [10.461, 6.034, 6.894], [1.871, 6.596, 0.998], [10.438, 1.627, 10.819]], "O": [[4.255, 7.855, 4.232], [7.558, 3.628, 10.43], [9.526, 6.869, 8.702], [1.85, 10.478, 2.008], [6.785, 0.371, 1.667], [0.214, 7.874, 1.734], [3.349, 2.42, 5.64], [0.834, 4.457, 7.526], [1.443, 8.159, 4.247], [6.358, 9.607, 8.494], [6.537, 4.972, 4.797], [6.091, 3.26, 2.662], [1.613, 1.958, 7.434], [10.352, 0.813, 8.738], [4.186, 4.939, 6.244], [2.426, 9.309, 9.365], [9.955, 1.012, 1.891], [6.245, 1.347, 8.374], [10.141, 9.804, 0.404], [3.211, 2.35, 1.552], [8.267, 0.947, 10.498], [8.544, 6.8, 6.385], [8.164, 1.126, 4.302], [5.999, 7.345, 7.032], [8.77, 3.792, 4.571], [9.666, 5.791, 0.228], [7.057, 6.558, 9.297], [10.606, 0.06, 4.242], [6.142, 5.684, 1.681], [10.53, 2.125, 5.72], [5.44, 2.461, 0.297], [7.064, 8.63, 4.769], [3.686, 4.357, 3.147], [0.485, 3.049, 1.013], [6.536, 4.402, 7.814], [8.023, 7.788, 0.666], [8.44, 2.004, 7.32], [3.667, 0.23, 8.163], [2.583, 10.3, 4.864], [9.181, 4.438, 7.464], [8.694, 9.633, 2.646], [3.367, 8.428, 6.862], [1.12, 2.353, 3.708], [8.697, 6.378, 3.364], [8.455, 9.854, 6.837], [1.052, 5.532, 2.532], [5.399, 10.59, 5.843], [1.022, 10.277, 6.769], [3.241, 7.828, 1.528], [6.002, 2.555, 5.752], [4.101, 2.955, 8.327], [5.899, 9.108, 0.398], [8.693, 3.271, 2.141], [4.514, 10.323, 2.916], [8.644, 9.216, 9.437], [4.505, 7.575, 9.467], [4.103, 0.035, 0.18], [5.178, 4.996, 10.143], [9.722, 8.343, 4.623], [0.984, 7.564, 7.043], [1.078, 7.11, 10.047], [0.085, 5.606, 5.086], [10.049, 3.259, 9.616], [2.844, 4.896, 0.729], [1.499, 0.969, 10.448], [3.128, 5.623, 8.353]]}}, "structure_relaxed_by_dft": {"cubic_cell_side_angstrom": 10.83, "positions_angstrom": {"Al": [[8.221, 7.339, 4.743], [2.661, 0.807, 0.93], [5.241, 10.419, 1.426], [1.807, 8.896, 5.895]], "Hf": [[1.792, 3.613, 2.303], [6.141, 7.018, 0.177], [4.828, 3.854, 4.675], [7.819, 8.029, 7.909], [7.673, 3.598, 6.217], [4.625, 4.104, 1.275], [10.419, 2.661, 7.643], [4.553, 9.66, 9.405], [2.392, 7.476, 8.483], [8.582, 10.115, 4.756], [3.093, 9.035, 3.163], [8.829, 4.875, 9.562], [9.759, 2.118, 3.715], [8.055, 9.833, 0.75], [5.155, 8.643, 5.703], [10.799, 6.861, 3.61], [8.088, 0.277, 8.415], [1.607, 0.165, 8.536], [5.85, 3.109, 9.301], [5.167, 5.886, 8.133], [9.927, 7.715, 10.552], [7.261, 2.22, 1.179], [2.742, 3.862, 7.226], [4.816, 1.271, 6.823], [7.601, 4.721, 3.067], [10.74, 9.935, 2.379], [1.459, 1.087, 5.334], [10.456, 6.029, 6.887], [1.86, 6.59, 0.99], [10.421, 1.63, 10.815]], "O": [[4.254, 7.841, 4.224], [7.546, 3.609, 10.426], [9.515, 6.855, 8.689], [1.839, 10.466, 2.006], [6.77, 0.357, 1.649], [0.21, 7.856, 1.718], [3.357, 2.424, 5.635], [0.827, 4.452, 7.523], [1.423, 8.178, 4.231], [6.36, 9.591, 8.495], [6.544, 4.965, 4.8], [6.082, 3.264, 2.679], [1.616, 1.962, 7.426], [10.339, 0.81, 8.731], [4.215, 4.927, 6.244], [2.423, 9.306, 9.352], [9.966, 0.999, 1.898], [6.24, 1.342, 8.376], [10.118, 9.782, 0.414], [3.201, 2.352, 1.548], [8.264, 0.943, 10.493], [8.541, 6.788, 6.369], [8.15, 1.13, 4.277], [6.0, 7.338, 7.021], [8.773, 3.789, 4.554], [9.641, 5.777, 0.225], [7.042, 6.551, 9.276], [10.588, 0.061, 4.247], [6.142, 5.668, 1.678], [10.513, 2.116, 5.719], [5.426, 2.461, 0.311], [7.05, 8.617, 4.77], [3.677, 4.356, 3.151], [0.473, 3.046, 1.036], [6.549, 4.388, 7.826], [7.999, 7.768, 0.653], [8.431, 2.003, 7.316], [3.665, 0.246, 8.164], [2.593, 10.292, 4.873], [9.174, 4.434, 7.45], [8.68, 9.626, 2.649], [3.364, 8.43, 6.855], [1.128, 2.353, 3.716], [8.704, 6.37, 3.363], [8.447, 9.842, 6.833], [1.067, 5.532, 2.533], [5.419, 10.582, 5.857], [1.014, 10.269, 6.768], [3.238, 7.824, 1.512], [6.012, 2.551, 5.755], [4.101, 2.961, 8.314], [5.873, 9.095, 0.392], [8.682, 3.256, 2.132], [4.506, 10.329, 2.918], [8.642, 9.201, 9.427], [4.49, 7.572, 9.43], [4.085, 0.042, 0.178], [5.174, 4.996, 10.133], [9.713, 8.342, 4.613], [0.985, 7.561, 7.035], [1.073, 7.107, 10.023], [0.102, 5.599, 5.08], [10.037, 3.259, 9.606], [2.841, 4.892, 0.725], [1.489, 0.976, 10.438], [3.124, 5.615, 8.331]]}}, "run_times": ["melt and quench on the learned potential PET-MAD-S 1.6 (with VASP's single points, to correct its pressure), 2 runs (98 to 103 atoms): 5,859 to 6,130 s each on 4 vCPUs (AMD EPYC).", "r²SCAN+rVV10 relaxation in VASP, 6 runs (98 to 103 atoms): 301 to 1,627 s each on 16 vCPUs (AMD EPYC, Intel Xeon).", "r²SCAN response to a field in VASP, 4 runs (98 to 103 atoms): 829 to 1,799 s each on 16 vCPUs (AMD EPYC, Intel Xeon).", "r²SCAN+rVV10 force constants in VASP, 4 runs (98 to 103 atoms): 708 to 1,133 s each on 16 vCPUs (AMD EPYC).", "r²SCAN+rVV10 elastic constants in VASP, 6 runs (98 to 103 atoms): 741 to 1,179 s each on 16 vCPUs (AMD EPYC, Intel Xeon).", "HSE06 levels in VASP, 4 runs (98 to 103 atoms): 182 to 392 s each on 16 vCPUs (AMD EPYC, Intel Xeon).", "r²SCAN optical spectrum in VASP, 4 runs (98 to 103 atoms): 512 to 831 s each on 16 vCPUs (AMD EPYC).", "melt and quench on the learned potential PET-MAD-S 1.6, 4 runs (98 to 100 atoms): 3,828 to 9,677 s each on 4 vCPUs (AMD EPYC, Intel Xeon)."]}